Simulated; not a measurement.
{"formula": "Dy2NiAs2", "space_group": "P6_3/mmc", "property": "optical response and colour of a metal", "method": {"name": "r²SCAN", "program": "our DFT code", "known_error": "In our tests on 21 metals, its reflectance near 633 nm missed the measured one by 4 percentage points in the median, but by 19 to 28 in copper, TiN and AuAl₂, and in an earlier test by 38 in VN."}, "notes": ["The spectrum is that of independent particles, without local fields or spin–orbit coupling. The free electrons' damping isn't calculated, but taken as 0.1 eV. The transitions between bands are smeared by 0.1 eV, and their lifetimes, which would smooth peaks and dips, are left out.", "A reflectance is a flat surface's at normal incidence, and the colour is that of its mirror reflection in daylight. They and ε are means over polarisations. The film is free-standing and has that mean ε, and the sunlight is AM1.5G. The sphere is far smaller than the wavelength, and a value for a range is a mean over photon energy.", "The 4f electrons of Dy are held in the core, so every transition from or to them is missing.", "The lowest plasmon is taken as the first energy at which ε₁ rises through zero with an ε₂ under 2, or under 5 if that zero is sharp. The strongest peak of energy loss can lie far higher.", "The remaining notes are on the crystal's structure and ground state.", "Dy is calculated as trivalent, with its 4f electrons held in the core, so their moment and levels are left out. Its PAW file is pslibrary's, regenerated with an added f projector that was set by agreement with VASP."], "structure": {"cell": {"a": 4.073, "c": 14.223}, "sites": [["Dy", "4f", "1/3", "2/3", 0.6175], ["Ni", "2b", 0, 0, 0.25], ["As", "2a", 0, 0, 0], ["As", "2c", "1/3", "2/3", 0.25]], "relaxed_in": "r²SCAN", "starting_structure": "a calculated one from the Materials Project"}, "values": {"unscreened_plasma_energy_of_free_electrons_eV": 2.14, "least_unscreened_plasma_energy_over_polarisations_eV": 1.66, "polarisation_of_plasmon_and_onset": "across c", "lowest_plasmon_eV": 0.56, "interband_onset_eV": null, "width_of_clear_window_above_plasmon_eV": 0.0, "reflectance_percent": {"450 nm": 37, "550 nm": 41, "633 nm": 42, "650 nm": 41}, "permittivity_at_633_nm": {"ε1": 8.0, "ε2": 9.8}, "interband_ε2": {"0.5 eV": 1.8, "0.75 eV": 8.1, "1 eV": 15, "1.25 eV": 26, "1.5 eV": 16, "2 eV": 9.8, "3 eV": 10, "5 eV": 9.5}, "colour_CIELAB": {"L*": 70, "a*": 0, "b*": 3, "C*": 3}, "sunlight_absorbed_by_an_opaque_piece_percent": 57, "daylight_through_a_10_nm_film_percent": 34, "width_of_hyperbolic_range_eV": 0.14, "absorption_of_a_small_sphere_in_water_um2_per_um3": {"400 to 700 nm": 14, "700 to 1350 nm": 5.4}, "mean_interband_ε2_from_800_to_2500_nm": 14}, "ground_state": {"method": "r²SCAN", "program": "our DFT code", "energy_above_hull_meV_per_atom": 27, "magnetic_order_without_4f_moments": "none"}, "notes_on_the_results": {"notes": ["The free electrons' plasma energy is 2.14 eV (2.3 across c and 1.7 along c). The plasmon is given for light polarised across c, where the crystal conducts best. With the transitions between bands, the lowest plasmon lies at 0.56 eV, where that polarisation's ε₁ rises through zero and ε₂, with the free electrons' part, is 4.7. With such a loss a zero counts only if its width is under a fifth of its energy, and this one's width is 0.08 eV, which depends on the assumed damping. By axis, the lowest plasmons are: 0.56 eV across c and none under 8 eV (a zero at 0.32 eV is too damped) along c.", "Up to 8 eV, the mean ε₂ of the transitions between bands has local peaks of 25 at 1.3 eV, 13 at 2.3 eV and 11 at 5.4 eV. For light polarised across c, the ε₂ of the transitions between bands is already over 1 at 0.3 eV, the lowest energy that is looked at, so no onset is given. It is over 1 at the plasmon, so no clear window, in which it would stay under 1, opens there.", "At 633 nm, by axis, ε is 13 + 8.4i across c and −2.4 + 13i along c. Depending on the polarisation, it reflects 37% across c and 50% along c, a contrast of 13 points.", "Between 0.5 and 5 eV, a small sphere of it in water absorbs with its most prominent peak at 0.54 eV, where its cross-section for each volume is 7.3 μm² per μm³ and ε is −2.4 + 5.1i for the polarisation that absorbs most. By 5 eV that cross-section has risen further, to 36. The sphere's plasmon needs ε₁ near −3.5 and a small ε₂.", "From 0.37 eV to 0.51 eV the crystal is hyperbolic: ε₁ is negative for one polarisation and positive for another, and in both larger in size than ε₂. The loss matters least at 0.44 eV, where ε is −17 + 12i across c and 14 + 3.6i along c. Its lower end is set by the positive ε₁, and just beyond it ε is 5.8 + 6.6i along c. Its upper end is set by the negative ε₁, and just beyond it ε is −5.0 + 5.6i across c."]}, "run_times": {"this_property": ["Our DFT code, r²SCAN single point with independent-particle optics (10 atoms, 363 k-points, 89 empty bands): 20 min on 4 vCPUs (AMD EPYC)."]}}